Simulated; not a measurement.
{"formula": "Bi2AuNpO8", "space_group": "P-1", "property": "relaxed structure and formation energy", "method": {"name": "r²SCAN", "program": "dft", "known_error": "On compounds of Pa to Cm in our tests, with or without rVV10, it missed over 50 measured formation enthalpies by 0.07 to 0.08 eV per atom and 147 volumes by 2.2% on average."}, "notes": ["A learned potential took the relaxation's first steps, and DFT finished it. No distortion of lower symmetry was looked for, except any that an order of spins or orbitals brings, so the crystal may be unstable against one.", "The values with spin–orbit coupling rest on a further run, with no atom moved. All the others leave it out. With Pa to Cm we haven't tested the coupling's effect on the formation energy against measurement, and it can differ much between functionals and between programs.", "The hull is built from a list of measured and predicted phases of these elements, in the same method. Most of those were relaxed by a learned potential and then loosely by DFT, which in a few left the potential's cell as it was.", "In our tests the cohesive energies of 22 transition metals missed by 0.4 eV per atom on average, and a compound carries its elements' errors in proportion.", "In our tests the cohesive energies of Th to Cm missed by up to 1 eV per atom.", "Without spin–orbit coupling, which lowers free atoms of Tl, Pb, Bi and Po, the cohesive energy is too high.", "A label such as O1 counts that element's sites, in the structure's order.", "Our list of phases has no other structure of this formula, so none was compared.", "Neptunium has no stable isotope, so this crystal is radioactive.", "Where empty 5f levels set the gap, that in r²SCAN can be far narrower than a hybrid functional's, and we haven't tested it against measurement."], "structure": {"cell": {"a": 4.749, "b": 5.058, "c": 7.483, "alpha": 86.36, "beta": 90.44, "gamma": 85.11}, "sites": [["Bi", "2i", 0.4285, 0.4741, 0.7662], ["Au", "1a", 0, 0, 0], ["Np", "1b", 0, 0, 0.5], ["O", "2i", 0.1072, 0.2919, 0.3606], ["O", "2i", 0.1893, 0.1238, 0.7759], ["O", "2i", 0.2792, 0.6797, 0.0212], ["O", "2i", 0.3401, 0.7907, 0.4437]], "relaxed_in": "r²SCAN", "before_relaxation": {"source": "a calculated one from the Alexandria database", "space_group": "P-1", "cell": {"a": 4.838, "b": 5.169, "c": 7.472, "alpha": 85.41, "beta": 89.07, "gamma": 85.22}, "sites": [["Bi", "2i", 0.4354, 0.4731, 0.763], ["Au", "1a", 0, 0, 0], ["Np", "1b", 0, 0, 0.5], ["O", "2i", 0.1278, 0.2802, 0.3517], ["O", "2i", 0.1764, 0.1299, 0.765], ["O", "2i", 0.2901, 0.6909, 0.0166], ["O", "2i", 0.338, 0.7759, 0.4562]]}}, "values": {"formation_energy_eV_per_atom": -1.571, "energy_above_hull_meV_per_atom": 50, "cohesive_energy_eV_per_atom": 4.49, "band_gap_eV": 0.8, "gap_is_direct": false, "least_direct_gap_eV": 0.82, "density_g_per_cm3": 9.11, "volume_Å3_per_atom": 14.89, "magnetic_order": "none", "formation_energy_with_spin_orbit_eV_per_atom": -1.525, "band_gap_with_spin_orbit_eV": 0.75, "least_direct_gap_with_spin_orbit_eV": 0.78, "dimensions_of_bonding": 3, "is_polar": false, "nearest_neighbours_Å": {"Np–O": 1.86, "Au–O": 2.0, "Bi–O": 2.17}, "neighbours": {"Bi": "7 O (4 at 2.17 to 2.35 and 3 at 2.74 to 2.84 Å) [1 more O at 3.39 Å]", "Au": "4 O at 2.00 Å [AuO₄ square]", "Np": "6 O (2 at 1.86, 2 at 1.92 and 2 at 2.39 Å) [NpO₆ octahedron, uneven bonds, angles 84 to 96°]", "O1": "1 Np at 1.86 Å and 2 Bi at 2.74 and 2.84 Å", "O2": "1 Au at 2.00 Å, 1 Bi at 2.18 Å and 1 Np at 2.39 Å", "O3": "1 Au at 2.00 Å and 2 Bi at 2.17 and 2.32 Å", "O4": "1 Np at 1.92 Å and 2 Bi at 2.35 and 2.82 Å"}, "shortest_distances_of_other_pairs_Å": {"Bi–Bi": 3.59, "Bi–Au": 3.65, "Bi–Np": 3.68, "Au–Np": 3.74}, "lowest_mixture_of_other_formulas": [{"formula": "Bi2NpO6", "space_group": "Pca2_1", "share_of_atoms": 0.75, "formation_energy_eV_per_atom": -2.12, "structure_is_by_analogy": true}, {"formula": "Au2O3", "space_group": "Fdd2", "share_of_atoms": 0.208, "formation_energy_eV_per_atom": -0.144, "structure_is_from": "the Materials Project"}, {"formula": "O2", "space_group": "C2/m", "share_of_atoms": 0.042, "formation_energy_eV_per_atom": -0.028, "structure_is_from": "the Materials Project"}], "energy_above_that_mixture_meV_per_atom": 50}, "notes_on_the_results": {"notes": ["Through its 7 O, Bi shares edges with 2 Bi and 1 Np, and corners with 2 Bi, 3 Au and 3 Np. Through its 4 O, Au shares corners with 6 Bi and 2 Np. Through its 6 O, Np shares edges with 2 Bi, and corners with 6 Bi and 2 Au.", "The formation energy is relative to rhombohedral Bi, fcc Au, α-Np and O₂ molecules.", "No moments survive from a start with parallel spins.", "The band gap is indirect, from a point near k = (0.29, 0.52, 0.22) to the zone-boundary point k = (0.5, 0.5, 0.5). The least direct gap lies at a point near k = (0.32, 0.52, 0.23). Here k is in the reciprocal axes of the conventional cell.", "Spin–orbit coupling changes the gap by at most a third, and on average narrows the direct gaps by under a third of the least one, so the bands are taken not to be inverted by it."]}, "run_times": {"relaxation_and_ground_state": ["The learned potential PET-OMat, first guess at the structure, which DFT may not use (12 atoms): 8 s on 4 vCPUs (AMD EPYC).", "r²SCAN single point, 2 runs (12 atoms): 34 s (64 k-points) and 97 s (60 k-points, spin-polarised) on 4 vCPUs (Intel Xeon).", "r²SCAN single point, 3 runs (12 atoms): from 16 s (216 k-points) to 55 s (60 k-points, spin-polarised) on 16 vCPUs, summing to 1.8 min.", "r²SCAN relaxation (12 atoms, 108 k-points, 11 steps): 1.8 min on 16 vCPUs (Intel Xeon).", "r²SCAN single point with band energies, 3 runs (12 atoms, 126 k-points): from 14 s (bands at 30 k-points) to 44 s (bands at 356 k-points) on 16 vCPUs (Intel Xeon), summing to 81 s.", "r²SCAN+SOC single point with band energies, 2 runs (12 atoms, 64 k-points): 36 s (bands at 15 k-points) and 7.0 min (with a search for the band edges over many further k-points) on 16 vCPUs (Intel Xeon).", "Together these used 3.5 vCPU-hours."]}}